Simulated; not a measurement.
{"subject": "A step of wet etching: the Ge–H bond of GeH₂(GeH₃)–H, attacked in water by water, helped by H₃PO₄, with 3 further water molecules", "context": "The cluster is a free molecule that stands for one site of germanium, with no lattice to hold it. The etchant is met in hot phosphoric acid. Clusters and etchants are crossed systematically, so this needn't be a workable etch, and one step's rate isn't a film's etch rate.", "cluster_smiles": "[GeH3][GeH2:1][H:2]", "etchant_smiles": "[OH2:3].OP(O)(O)=O", "numbered_atoms": "1 is the centre, 2 leaves it, and 3 or an atom like it attacks. Protons on N, O, S and halogens are free to move, so the names are of the starting forms.", "total_charge": 0, "method": {"search": "A learned potential (OrbMol-v2), with a correction for the solvent that we fitted to DFT, searched at random for the complexes, intermediates and saddles, with protons passing directly or by way of the other molecules. It kept only paths on which the named etchant breaks the named bond, though a water may bind the centre too, and which leave the cluster's other bonds whole. So an attack by another of the molecules, on another bond or on a capping group may be faster. Most of that search ran on a quicker network that we taught to copy the potential, which then refined the lowest. All structures are closed shells, so no path by way of radicals, or of the solid's own electrons and holes, was searched.", "structures_and_vibrations": "B3LYP-D4 in PySCF, in a C-PCM continuum of water with SMD's radii (but at least 2 Å for metals), then converged the lowest candidates, followed each saddle downhill to both its ends by relaxations in short steps, and gave the vibrations, by differences of its forces. Its basis is def2-SVP on H to F, and def2-TZVP on heavier atoms without the main groups' f functions, with diffuse functions on N, chalcogens and halogens. Every structure, vibration and energy here is from DFT or beyond. ", "energies": "Final energies are single points by PySCF, in the def2-TZVPD basis with density fitting, in SMD's continuum of water at 25 °C, with SMD18's radii for Br and I and at least 2 Å for each metal. Elements past Kr have def2's scalar-relativistic core potentials, and there is no other relativity, no spin–orbit coupling and no counterpoise correction. The second continuum is C-PCM, with 1.2 times the van der Waals radii (1.32 Å for H, and at least 2.4 Å for metals) and no surface tensions. The values in a vacuum are on the same structures. There most ions with two or more negative charges don't bind their last electrons, which only the basis holds in. CCSD(T) is a composite estimate of its basis limit in a vacuum, with ωB97M-V's solvation energy added: Hartree–Fock in quadruple zeta, MP2's correlation extrapolated from triple and quadruple zeta (both by PySCF), and Psi4's DLPNO-CCSD(T) less its local MP2 in triple zeta, with its normal cut-offs, but for a tight one on pairs and looser ones on triples. The bases are jun-cc-pV(n+d)Z for H, B to F and Al to Cl, cc-pwCVnZ for the d block, and aug-cc-pwCVnZ less its highest diffuse shell for the heavier p block, with core potentials from Cu on. The d block's outer cores and the heavier p block's d shells are correlated, and other cores are frozen. On 14 small reactions of ours, the local approximation was 0.014 eV (0.6% of their mean size) from canonical CCSD(T) on average, and at most 0.04 eV (3%), and bound every complex a little too weakly.", "charges_and_bond_orders": "Charges, Wiberg's bond orders (both in intrinsic atomic orbitals) and frontier levels are ωB97M-V's in SMD. Atoms are numbered by their lines in that point's own structure, and angles are in degrees.", "free_energies": "A free energy adds to each method's energy the zero-point and thermal terms of a rigid rotor and harmonic oscillator, with Grimme's free-rotor entropy for soft modes, at 1 mol/L. Each state is the lowest arrangement that was found for it, with no symmetry number or entropy of conformers, so values are for one bond. Changes of conformer and of hydrogen bonds, the moves of protons away from an intermediate's centre or within the reactants' and products' complexes, and a metal's uptake of water are all taken to be fast.", "barriers_and_rates": "The barrier is the largest rise in free energy along the path, from the separate reactants, their complex, or any intermediate that is reached before that rise's top. B3LYP-D4, with estimated thermal terms, judges which minima off the path are so reached. But where such a minimum seemed deep enough to raise the barrier, and its way in lay within about 30 kJ/mol of that top, ωB97M-V at 25 °C settles it for all methods. Every method's barrier is along the path that is lowest by ωB97M-V, which needn't be its own lowest. Rates are Eyring's, with no tunnelling or recrossing. The continuum is that of pure water at 25 °C at every temperature, which is a rough stand-in for a hot or concentrated bath, and its own entropy is counted in the energy. Bringing molecules together costs a gas's entropy here, so a barrier from the separate reactants probably grows too fast with temperature, by roughly 15 kJ/mol in 100 K, and these rates give no reliable activation energy."}, "known_errors": "These calculations missed their check against measurements, in every method. On 31 measured rates of molecules in water, ωB97M-V's barriers are 13 kJ/mol (17%) off on average, which is over a hundredfold in rate. It orders 49 of 53 clearly different pairs of molecules' rates rightly, but its differences are about as far off as the measured ones are large. Against 19 etch rates of Si, Ge and their compounds, each taken as one site's barrier, it's 27 kJ/mol (30%) off, and orders only 16 of 21 clear pairs rightly, so it doesn't predict selectivities. Its 22 activation energies are 30 kJ/mol (51%) too low on average. No molecule tested an oxidation, fluoride's attack on Si, or any bond of Si or Ge but Si–O, and nothing tested HfO₂, ZrO₂, a low-k film or any III–V compound but AlN. For bonds of Ge, ωB97M-V rightly makes SiGe slower than Si in TMAH, but with a barrier 40 kJ/mol (46%) too high. That of Ge in H₂O₂ is 57 (83%) too high, which wrongly makes it slower than Si there, though it really etches far faster. Water's own path also runs in such a bath, so a barrier above water's doesn't mean that this etchant slows the step. In our own tests, three new searches in place of the one, with an earlier and less thorough way of following them up, moved 102 barriers by 4 kJ/mol (6%) on average, 13 of them by over 10, and by at most 26. Converging and vibrating the structures again in a triple-zeta basis on every atom moved 21 smaller cases' barriers by 1.2 kJ/mol (1.4%) on average, and by at most 4. The forces leave out the grid's response. Adding it, on a finer grid, moved 34 structures' free energies by 0.3 kJ/mol on average (0.4% of a typical barrier), and by at most 3.", "separate_reactants": {"about": "The zero of every level is the cluster alone at 1 mol/L, and the etchant together with its waters at 1 mol/L, each in the continuum.", "cluster": {"centre": "Ge2", "centre's_charge": 0.27, "centre's_neighbours": [{"atoms": "Ge2–H6", "group": "H, which leaves", "length_ang": 1.543, "bond_order": 0.97, "charge": -0.09}, {"atoms": "Ge2–Ge1", "group": "GeH₃", "length_ang": 2.433, "bond_order": 1.0, "charge": 0.27, "angle_from_the_leaving_atom": 111}, {"atoms": "Ge2–H7", "group": "H", "length_ang": 1.543, "bond_order": 0.97, "charge": -0.09, "angle_from_the_leaving_atom": 108}, {"atoms": "Ge2–H8", "group": "H", "length_ang": 1.543, "bond_order": 0.97, "charge": -0.09, "angle_from_the_leaving_atom": 108}], "highest_filled_eV": -9.832, "lowest_empty_eV": 1.434}, "etchant_with_its_waters": {"molecules": "H₃PO₄ + 4 H₂O", "highest_filled_eV": -11.133}}, "mechanism": "direct: no adduct of the new group was found to lie on the path", "lowest_path_found": [{"point": "the reactants' complex", "molecules": "H₃PO₄ + Ge₂H₆ + 4 H₂O", "free_energy_at_25_C_kJ_per_mol": {"ωB97M-V": 29.9, "PBE0-D3(BJ)": 28.8, "r²SCAN-D4": 30.5, "LC-ωPBE-D3(BJ)": 29.1, "ωB97M-V in C-PCM": 42.6}, "energy_without_thermal_terms_by_ωB97M-V_kJ_per_mol": -24.0, "centre": "Ge2", "centre's_charge": 0.26, "centre's_neighbours": [{"atoms": "Ge2–H3", "group": "H, which leaves", "length_ang": 1.54, "bond_order": 0.97, "charge": -0.09}, {"atoms": "Ge2–Ge1", "group": "GeH₃", "length_ang": 2.434, "bond_order": 1.0, "charge": 0.26, "angle_from_the_leaving_atom": 111}, {"atoms": "Ge2–H16", "group": "H", "length_ang": 1.544, "bond_order": 0.97, "charge": -0.09, "angle_from_the_leaving_atom": 108}, {"atoms": "Ge2–H17", "group": "H", "length_ang": 1.54, "bond_order": 0.97, "charge": -0.09, "angle_from_the_leaving_atom": 109}]}, {"point": "saddle 1", "what": "Between the two ends of its descents, Ge2–O10 forms, Ge2–H3 breaks, H18 moves from O4 to H3 and H22 moves from O8 to O4.", "unstable_mode_per_cm": "761i", "that_mode_mostly_changes": ["O4–H18", "H3–H18"], "free_energy_at_25_C_kJ_per_mol": {"ωB97M-V": 155.5, "PBE0-D3(BJ)": 146.7, "r²SCAN-D4": 139.6, "LC-ωPBE-D3(BJ)": 155.0, "ωB97M-V in C-PCM": 170.5}, "energy_without_thermal_terms_by_ωB97M-V_kJ_per_mol": 107.6, "centre": "Ge2", "centre's_charge": 0.49, "centre's_neighbours": [{"atoms": "Ge2–H3", "group": "H₂, which leaves", "length_ang": 1.788, "bond_order": 0.41, "charge": -0.15}, {"atoms": "Ge2–Ge1", "group": "GeH₃", "length_ang": 2.431, "bond_order": 0.98, "charge": 0.3, "angle_from_the_leaving_atom": 96}, {"atoms": "Ge2–O10", "group": "OH₂", "length_ang": 2.293, "bond_order": 0.25, "charge": -0.73, "hydrogen_bonds_accepted": 0, "angle_from_the_leaving_atom": 174}, {"atoms": "Ge2–H16", "group": "H", "length_ang": 1.533, "bond_order": 0.95, "charge": -0.06, "angle_from_the_leaving_atom": 89}, {"atoms": "Ge2–H17", "group": "H", "length_ang": 1.526, "bond_order": 0.96, "charge": -0.07, "angle_from_the_leaving_atom": 94}], "other_changing_bonds": [{"atoms": "H3–H18", "length_ang": 0.949, "bond_order": 0.45}, {"atoms": "O4–H18", "length_ang": 1.324, "bond_order": 0.33}, {"atoms": "O4–H22", "length_ang": 1.032, "bond_order": 0.64}, {"atoms": "O8–H22", "length_ang": 1.506, "bond_order": 0.19}]}, {"point": "the products' complex", "molecules": "H₃PO₄ + Ge₂H₆O + H₂ + 3 H₂O", "free_energy_at_25_C_kJ_per_mol": {"ωB97M-V": 31.6, "PBE0-D3(BJ)": 35.2, "r²SCAN-D4": 29.2, "LC-ωPBE-D3(BJ)": 32.7, "ωB97M-V in C-PCM": 40.5}, "energy_without_thermal_terms_by_ωB97M-V_kJ_per_mol": -1.0, "centre": "Ge2", "centre's_charge": 0.69, "centre's_neighbours": [{"atoms": "Ge2–H3", "group": "H₂, which leaves", "length_ang": 3.694, "bond_order": 0, "charge": -0.01}, {"atoms": "Ge2–Ge1", "group": "GeH₃", "length_ang": 2.437, "bond_order": 0.97, "charge": 0.27}, {"atoms": "Ge2–O4", "group": "OH", "length_ang": 1.865, "bond_order": 0.67, "charge": -0.79, "hydrogen_bonds_accepted": 2}, {"atoms": "Ge2–H16", "group": "H", "length_ang": 1.539, "bond_order": 0.95, "charge": -0.08}, {"atoms": "Ge2–H17", "group": "H", "length_ang": 1.537, "bond_order": 0.95, "charge": -0.09}]}], "barrier": {"at_25_C_kJ_per_mol": {"ωB97M-V": 155.5, "PBE0-D3(BJ)": 146.7, "r²SCAN-D4": 139.6, "LC-ωPBE-D3(BJ)": 155.0, "ωB97M-V in C-PCM": 170.5}, "range_over_the_methods_kJ_per_mol": 30.9, "that_range_as_percent_of_ωB97M-V's_barrier": 20, "by_ωB97M-V_it_runs": "from the separate reactants to saddle 1", "its_parts_by_ωB97M-V_kJ_per_mol": {"energy_in_a_vacuum": 113.2, "the_continuum": -5.5, "zero_point_energy": -2.6, "thermal_enthalpy": 0.8, "minus_T_times_entropy": 49.6}, "the_same_rise_by_the_structures'_B3LYP-D4_kJ_per_mol": 145.4}, "rates": [{"celsius": 25, "barrier_by_ωB97M-V_kJ_per_mol": 155.5, "log10_of_the_rate_per_second_with_1_mol_per_L_of_etchant": {"ωB97M-V": -14.4, "PBE0-D3(BJ)": -12.9, "r²SCAN-D4": -11.7, "LC-ωPBE-D3(BJ)": -14.4, "ωB97M-V in C-PCM": -17.1}, "log10_of_the_dilute_rate_constant_from_the_separate_reactants_by_ωB97M-V_L_per_mol_s": -14.4}, {"celsius": 80, "barrier_by_ωB97M-V_kJ_per_mol": 165.4, "log10_of_the_rate_per_second_with_1_mol_per_L_of_etchant": {"ωB97M-V": -11.6, "PBE0-D3(BJ)": -10.3, "r²SCAN-D4": -9.2, "LC-ωPBE-D3(BJ)": -11.5, "ωB97M-V in C-PCM": -13.8}}, {"celsius": 160, "barrier_by_ωB97M-V_kJ_per_mol": 179.8, "log10_of_the_rate_per_second_with_1_mol_per_L_of_etchant": {"ωB97M-V": -8.7, "PBE0-D3(BJ)": -7.7, "r²SCAN-D4": -6.8, "LC-ωPBE-D3(BJ)": -8.7, "ωB97M-V in C-PCM": -10.5}}], "net_reaction": {"about": "That bond's reaction with the neutral reagent, between separate molecules in the continuum with no explicit water, each at 1 mol/L but for water, which is pure. Against eight measured equilibria, ωB97M-V's net reactions are 28 kJ/mol (109%) too favourable for the four in which HF replaces a borate's OH, and 6 (47%) off on average for the rest.", "smiles": "O + [GeH3][GeH3] >> [H][H] + [OH][GeH2][GeH3]", "free_energy_at_25_C_kJ_per_mol": {"ωB97M-V": 4.1, "PBE0-D3(BJ)": 9.6, "r²SCAN-D4": -0.1, "LC-ωPBE-D3(BJ)": 8.1, "CCSD(T)": 7.4, "ωB97M-V in C-PCM": 2.5}, "energy_without_thermal_terms_by_ωB97M-V_kJ_per_mol": 17.1}, "starts_in_the_search": 10824, "series": ["Ge–H, with H or GeH₃ on the centre, in which what changes is the number of GeH₃ groups on the centre", "Ge(GeH₃)–H, with H or OH on the centre, in which what changes is the number of OH groups on the centre", "Ge(GeH₃)–H, with H or F on the centre, in which what changes is the number of F groups on the centre", "GeH₂(GeH₃)–H with each etchant"], "structures_ang": {"the separate cluster": ["Ge -0.333 -0.964 0.664", "Ge 0.333 0.964 -0.664", "H 0.904 -1.778 1.098", "H -1.261 -1.890 -0.148", "H -1.086 -0.516 1.933", "H -0.903 1.782 -1.091", "H 1.267 1.886 0.146", "H 1.079 0.516 -1.937"], "the reactants' complex": ["Ge -1.117 2.736 1.938", "Ge -2.237 0.577 2.040", "H -2.243 -0.105 0.659", "O -1.048 1.304 -1.668", "O -0.065 -2.316 0.533", "P 1.275 -1.901 1.255", "O 1.275 -0.341 1.430", "O 2.467 -2.274 0.287", "O 1.403 -2.592 2.554", "O -0.528 -1.367 -1.880", "O 1.546 1.106 -0.676", "O 2.179 -1.228 -2.107", "H -1.334 3.513 3.254", "H -1.699 3.581 0.785", "H 0.398 2.588 1.710", "H -3.704 0.775 2.480", "H -1.555 -0.364 3.052", "H -0.252 -1.932 -0.380", "H -1.735 1.534 -1.020", "H 0.642 1.281 -1.022", "H 1.365 0.238 0.586", "H 2.414 -1.903 -0.650", "H -1.190 -1.856 -2.393", "H -0.822 -0.423 -1.867", "H -1.233 1.852 -2.448", "H 1.928 0.460 -1.306", "H 1.216 -1.378 -2.266", "H 2.654 -1.565 -2.882"], "saddle 1": ["Ge -2.672 0.615 0.515", "Ge -1.417 0.454 -1.561", "H -1.673 -1.300 -1.796", "O -0.395 -2.604 -0.445", "O 2.439 -0.982 2.650", "P 1.424 -0.242 1.631", "O 2.199 -0.172 0.242", "O 0.240 -1.169 1.549", "O 1.195 1.169 2.078", "O -1.037 2.715 -1.508", "O 2.321 -2.426 -1.148", "O 0.615 3.250 0.499", "H -3.992 1.349 0.208", "H -1.869 1.423 1.544", "H -2.980 -0.790 1.057", "H -2.108 0.703 -2.906", "H 0.106 0.350 -1.594", "H -1.132 -1.823 -1.219", "H -0.949 -3.345 -0.148", "H 3.235 -0.461 2.852", "H 2.284 -1.043 -0.253", "H -0.157 -2.040 0.386", "H -1.841 3.239 -1.364", "H -0.424 2.937 -0.745", "H 1.401 -2.736 -1.012", "H 2.881 -3.109 -0.747", "H 1.466 3.584 0.177", "H 0.840 2.456 1.058"], "the products' complex": ["Ge -1.080 0.833 3.667", "Ge -2.261 -0.687 2.173", "H -1.933 1.481 -0.800", "O -1.024 -1.225 0.884", "O 0.684 0.650 0.331", "P 2.203 0.239 0.415", "O 2.930 1.354 -0.422", "O 2.335 -1.139 -0.345", "O 2.771 0.136 1.777", "O -1.522 -1.338 -1.814", "O 2.054 1.428 -2.872", "O 1.028 -1.111 -2.619", "H -1.957 1.137 4.896", "H -0.760 2.145 2.931", "H 0.230 0.167 4.125", "H -2.754 -1.995 2.818", "H -3.354 -0.041 1.307", "H 0.025 -0.086 0.560", "H -0.510 -1.997 1.175", "H 1.348 2.081 -3.002", "H 2.599 1.448 -1.381", "H 1.860 -1.183 -1.237", "H -2.020 -0.533 -2.023", "H -1.418 -1.319 -0.832", "H -2.368 2.008 -1.135", "H 1.607 0.547 -2.908", "H 0.061 -1.208 -2.387", "H 1.224 -1.792 -3.282"]}, "run_times": ["search by a learned potential (OrbMol-v2) plus a model of solvation (28 atoms): 649 s on 32 vCPUs (AMD EPYC).", "convergence of saddles, with the descents to their ends, by B3LYP-D4 in C-PCM water, in PySCF (28 atoms): 1,171 s on 16 vCPUs (Intel Xeon).", "relaxation of the lowest candidates by B3LYP-D4 in C-PCM water, in PySCF, 2 runs (28 atoms): 495 to 747 s each on 16 vCPUs (AMD EPYC).", "vibrations by B3LYP-D4 in C-PCM water, in PySCF, 3 runs (28 atoms): 752 to 825 s each on 32 vCPUs (AMD EPYC, Intel Xeon).", "search by a learned potential (OrbMol-v2) plus a model of solvation, 4 runs (2 to 9 atoms): 10 to 26 s each on 4 vCPUs (AMD EPYC).", "relaxation of the lowest candidates by B3LYP-D4 in C-PCM water, in PySCF, 4 runs (2 to 9 atoms): 12 to 33 s each on 4 vCPUs (AMD EPYC).", "vibrations by B3LYP-D4 in C-PCM water, in PySCF, 4 runs (2 to 9 atoms): 4 to 104 s each on 4 vCPUs (AMD EPYC).", "search by a learned potential (OrbMol-v2) plus a model of solvation (20 atoms): 636 s on 16 vCPUs (Intel Xeon).", "relaxation of the lowest candidates by B3LYP-D4 in C-PCM water, in PySCF (20 atoms): 182 s on 8 vCPUs (AMD EPYC).", "vibrations by B3LYP-D4 in C-PCM water, in PySCF (20 atoms): 343 s on 16 vCPUs (AMD EPYC).", "def2-TZVPD single points in PySCF, in four functionals in SMD water, and in ωB97M-V also in C-PCM and a vacuum, 3 runs (28 atoms): 607 to 707 s each on 8 vCPUs (AMD EPYC, Intel Xeon).", "def2-TZVPD single points in PySCF, in four functionals in SMD water, and in ωB97M-V also in C-PCM and a vacuum, 5 runs (2 to 20 atoms): 5 to 464 s each on 4 vCPUs (AMD EPYC, Intel Xeon)."]}